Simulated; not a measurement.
{"formula": "BaMoO4", "space_group": "I4_1/a", "property": "how the gap and the moments change with volume and pressure", "method": {"name": "a calculation under pressure, starting from the crystal as relaxed in r²SCAN", "program": "VASP 6.6.1", "run_in": "r²SCAN", "as_run": ["VASP calculated the response to pressure, in r²SCAN."], "in_general": "The crystal is held at 2% less and more volume, or 1% if its gap is narrow, with its shape and atoms relaxed, in the ground state's own method and magnetic order. The gap is that method's own, and not a hybrid's. No slope counts where the two sides differ widely, as when another band edge or spin state takes over. Our DFT code or VASP gives each cell's forces, stress, moments and levels. Our DFT code relaxes the atoms, and our own scripts do so for VASP, whose stress they correct for its cutoff. They also choose the cells and take differences."}, "values": {"gap's_slope_with_the_logarithm_of_the_volume_in_eV": -0.06, "gap's_slope_with_pressure_in_meV_per_GPa": 0.9, "least_direct_gap's_slope_with_the_logarithm_of_the_volume_in_eV": -0.06, "growth_of_the_moments_for_1%_more_volume_in_%": null, "bulk_modulus_under_hydrostatic_pressure_in_GPa": 63}, "structure": {"origin_choice": 2, "cell": {"a": 5.618, "c": 12.759}, "sites": [["Ba", "4a", 0, 0.25, 0.125], ["Mo", "4b", 0, 0.25, 0.625], ["O", "16f", 0.1211, 0.0178, 0.7026]], "relaxed_in": "r²SCAN", "starting_structure": "a measured one from the Crystallography Open Database"}, "notes_on_the_results": {"notes": ["VASP calculated the response to pressure, in r²SCAN.", "Under pressure: with 2% less and more volume (steps of 0.02 in ln V), and the shape and atoms relaxed, the pressure changes by +1.31 and −1.20 GPa, which is a bulk modulus of 62.7 GPa. Each 1% of volume changes a by 0.29% and c by 0.43%.", "The r²SCAN gap changes by +1 meV when squeezed and by −1 meV when stretched, so dE/d ln V is −0.06 eV and dE/dP is 0.9 meV per GPa.", "The gap stays direct, so the least direct gap has the same slope."]}, "run_times": {"this_calculation": ["The learned potential PET-OMat, finite-difference Hessian to precondition DFT's relaxation, 5 runs (12 atoms): 8 to 9 s each on 4 vCPUs (AMD EPYC), summing to 42 s.", "VASP, r²SCAN relaxation in a fixed cell, 5 runs (12 atoms, 200 k-points): from 3.6 min (2 steps) to 6.3 min (3 steps) on 16 vCPUs (AMD EPYC), summing to 23 min.", "VASP, r²SCAN single point with band energies, 3 runs (12 atoms, 4×4×4 k-mesh): from 3.8 min (bands at 24 k-points) to 5.8 min (bands at 44 k-points) on 4 vCPUs (AMD EPYC), summing to 15 min.", "Together these used 7.3 vCPU-hours."]}}